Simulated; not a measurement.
{"formula": "BaSr3Sn2", "space_group": "Pmc2_1", "property": "dielectric response", "method": {"name": "r²SCAN perturbation theory, at 0 K", "program": "dft", "known_error": "In our tests against measurements, in r²SCAN, electronic permittivities of main-group and closed-shell compounds were typically 4% too high (65 crystals), and static ones from 20 to 40 were 16% off (20, mostly measured at room temperature)."}, "notes": ["In our tests on crystals that have gaps under 1.5 eV and no Pb or Bi, the electronic permittivity was up to 40% off.", "The indices and the reflectance, at normal incidence, hold well below the gap and above the vibrations, and the polarisability is by Clausius and Mossotti's relation. A single permittivity is a mean over directions, and the single index and the reflectance follow from the mean electronic permittivity. The principal indices are listed lowest first, and the birefringence is their spread.", "Tensors have x along a and y in the plane of a and b, and a Born tensor is that of the atom at its site's listed position, with a row for each direction of the field. An element's sites are numbered in the structure's order.", "The listed frequencies are harmonic, at Γ and transverse, with each degenerate set given once. Stability away from Γ wasn't calculated.", "The static permittivity is for a cell that keeps its shape, so it leaves out any part from a piezoelectric strain.", "The values leave out spin–orbit coupling."], "caution": "Some of these results are doubtful; see the notes after them.", "structure": {"cell": {"a": 5.43, "b": 10.134, "c": 8.721}, "sites": [["Ba", "2a", 0, 0.07, 0], ["Sr", "2a", 0, 0.3279, 0.3704], ["Sr", "2b", 0.5, 0.178, 0.6709], ["Sr", "2b", 0.5, 0.4281, 0.0436], ["Sn", "2a", 0, 0.358, 0.7614], ["Sn", "2b", 0.5, 0.147, 0.2781]], "relaxed_in": "r²SCAN", "starting_structure": "a calculated one from the Alexandria database"}, "values": {"static_permittivity": 25.7, "electronic_permittivity": 13.9, "ionic_permittivity": 11.8, "refractive_index": 3.73, "principal_refractive_indices": [3.646, 3.754, 3.79], "birefringence": 0.143, "reflectance_below_the_gap": 0.333, "electronic_polarisability_Å3_per_formula_unit": 46.5, "static_permittivity_tensor": [[27.9, 0, 0], [0, 22.8, 0], [0, 0, 26.3]], "electronic_permittivity_tensor": [[14.4, 0, 0], [0, 13.3, 0], [0, 0, 14.1]], "born_charges_e": [{"site": "Ba", "mean": 2.32, "tensor": [[2.63, 0, 0], [0, 2.11, 0.12], [0, 0.12, 2.23]]}, {"site": "Sr1", "mean": 1.65, "tensor": [[1.5, 0, 0], [0, 1.71, 0.02], [0, 0.12, 1.74]]}, {"site": "Sr2", "mean": 1.69, "tensor": [[1.62, 0, 0], [0, 1.66, 0.14], [0, 0.15, 1.8]]}, {"site": "Sr3", "mean": 2.31, "tensor": [[2.53, 0, 0], [0, 2.26, 0.08], [0, -0.01, 2.14]]}, {"site": "Sn1", "mean": -3.93, "tensor": [[-4.0, 0, 0], [0, -3.9, -0.1], [0, 0.18, -3.88]]}, {"site": "Sn2", "mean": -4.05, "tensor": [[-4.28, 0, 0], [0, -3.85, -0.16], [0, -0.02, -4.02]]}], "infrared_active_frequencies_cm-1": [51, 51, 55, 56, 66, 69, 70, 70, 77, 81, 81, 83, 86, 88, 95, 96, 102, 105, 107, 113, 114, 122, 124, 127, 130, 131, 134], "permittivity_that_each_adds": [0.58, 0.49, 0.19, 0.18, 0.16, 0.03, 0.01, 2.11, 0.52, 1.5, 1.45, 0.27, 0.15, 0.18, 0.9, 1.02, 0.08, 0.08, 0.35, 0.02, 0.01, 0.77, 0.06, 0.34, 0.01, 0.0, 0.31], "other_optical_frequencies_cm-1": [47, 60, 70, 73, 121, 126], "highest_polar_longitudinal_frequency_cm-1": 144}, "ground_state": {"method": "r²SCAN", "program": "dft", "energy_above_hull_meV_per_atom": 4, "magnetic_order": "none"}, "notes_on_the_results": {"notes": ["The k-mesh may be coarse for the vibrations. It wasn't refined further, since a small error in their forces would change the static permittivity by under 4%.", "The least direct gap is only 0.45 eV in r²SCAN, whose gaps are usually too narrow, so the electronic permittivity and the figures that grow with it may be too large. In our tests r²SCAN's ε∞ was 7% above measurement in GaAs, but 29% in Cu₂O, whose band edge has d states.", "Of the 11.8 that the ions add to the mean permittivity, 2.11 comes from the vibration at 70 cm⁻¹ (kinetic energy 55% Ba and 40% Sn), 1.50 from that at 81 cm⁻¹ (63% Sr, 26% Sn and 11% Ba) and 1.45 from that at 81 cm⁻¹ (56% Sn and 44% Sr). The lowest vibration that adds 0.1 or more is at 51 cm⁻¹ (48% Sr, 32% Sn and 20% Ba), and adds 0.58. The polar vibrations' mean frequency, weighted by what each adds and taken over inverse squares, is 77 cm⁻¹.", "The lowest optical vibration's kinetic energy is 44% Sn, 30% Ba and 26% Sr, and the highest one's 70% Sr and 25% Sn.", "The remaining notes are on the crystal's structure and ground state.", "In r²SCAN, a gap as narrow as this crystal's is often half the real one, or less."]}, "run_times": {"this_property": ["r²SCAN DFPT Γ-point phonons, permittivity and Born charges with their ground state (12 atoms, 90 k-points, further k-points of its own for the field's response): 4.4 min on 16 vCPUs (Intel Xeon)."]}}